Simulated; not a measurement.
{"formula": "AgNi2TeO6", "space_group": "P1", "property": "phonon spectrum", "method": {"name": "harmonic phonons by finite displacements in r²SCAN+U", "program": "The DFT code for the forces and phonopy 4.13 for the dynamical matrices, with our own scripts for the force constants, their interpolation and the sums", "known_error": "In our tests of r²SCAN on magnetic insulators, mostly with a U, the highest optical frequency at Γ, without any longitudinal shift, was typically 1% from the measured one and at worst 35% (17 crystals), and the entropy, which lacks the spins' part, up to 22% too low (4). Those tests had phonopy's usual interpolation, and not this one, which hasn't been tested against measurement. It's least sure for the softest sound waves, which it can make too stiff or too soft, and so for the displacements, above all in layers, chains or molecules."}, "notes": ["The force constants are from frozen waves at 8 distinct wavevectors, on a superlattice that is at least 10 Å across.", "The sums over the modes are given whether or not the crystal survives to each temperature, and leave out anharmonicity, thermal expansion and the spins' part.", "The forces are those of its calculated ferrimagnetic order at 0 K.", "An instability between the calculated wavevectors could be missed, as could a weak one to a uniform strain.", "The Debye temperature is that of a Debye spectrum with the same mean frequency, and can lie far from the usual one, which rests on the sound waves.", "Wavevectors q are in the reciprocal axes of the conventional cell.", "The values leave out spin–orbit coupling.", "The remaining notes are on the crystal's structure and ground state.", "r²SCAN+U can choose the wrong magnetic order, or give one to a crystal that really has none."], "caution": "Some of these results are doubtful; see the notes after them.", "values": {"has_imaginary_modes": false, "highest_frequency_cm-1": 682, "optical_frequencies_at_gamma_cm-1": [121, 148, 161, 171, 195, 212, 235, 243, 257, 277, 278, 315, 333, 344, 376, 390, 421, 434, 466, 472, 505, 522, 568, 601, 612, 654, 673], "frequencies_at_zone_boundary_cm-1": {"q = (0, 0, 1/2)": [74, 87, 104, 118, 123, 171, 175, 188, 202, 215, 249, 260, 280, 297, 312, 337, 351, 364, 398, 408, 446, 476, 491, 529, 556, 584, 586, 616, 660, 677], "q = (0, 1/2, 0)": [78, 96, 108, 138, 145, 159, 171, 177, 182, 223, 246, 251, 287, 288, 316, 328, 344, 361, 402, 418, 439, 474, 491, 516, 548, 590, 594, 611, 658, 681], "q = (1/2, 1/2, 1/2)": [83, 103, 112, 120, 135, 155, 164, 187, 200, 222, 225, 266, 275, 282, 308, 332, 352, 359, 407, 432, 447, 479, 496, 512, 570, 581, 598, 604, 655, 679], "q = (1/2, 1/2, 0)": [89, 92, 101, 120, 129, 163, 169, 188, 207, 225, 234, 260, 271, 276, 314, 330, 348, 372, 384, 422, 444, 460, 493, 525, 546, 580, 602, 612, 659, 682], "q = (1/2, 0, 0)": [89, 101, 107, 110, 129, 152, 181, 194, 211, 232, 241, 245, 259, 289, 318, 319, 355, 371, 385, 424, 446, 466, 489, 537, 562, 573, 602, 616, 657, 673], "q = (1/2, 0, 1/2)": [90, 106, 113, 119, 134, 142, 169, 196, 200, 212, 239, 259, 262, 287, 314, 333, 354, 371, 393, 437, 452, 481, 489, 504, 554, 584, 598, 612, 655, 676], "q = (0, 1/2, 1/2)": [91, 93, 105, 110, 131, 158, 171, 193, 207, 225, 230, 252, 263, 289, 324, 330, 352, 373, 392, 413, 434, 480, 497, 529, 562, 569, 593, 615, 658, 677]}, "dispersion_cm-1": {"(ζ, 0, 0)": {"ζ = 0": [0, 0, 0, 121, 148, 161, 171, 195, 212, 235, 243, 257, 277, 278, 315, 333, 344, 376, 390, 421, 434, 466, 472, 505, 522, 568, 601, 612, 654, 673], "ζ = 1/4*": [52, 62, 101, 112, 139, 155, 177, 185, 209, 237, 244, 256, 267, 284, 317, 328, 353, 370, 388, 422, 441, 469, 483, 514, 539, 578, 599, 612, 656, 674], "ζ = 1/2": [89, 101, 107, 110, 129, 152, 181, 194, 211, 232, 241, 245, 259, 289, 318, 319, 355, 371, 385, 424, 446, 466, 489, 537, 562, 573, 602, 616, 657, 673]}, "(0, ζ, 0)": {"ζ = 0": [0, 0, 0, 121, 148, 161, 171, 195, 212, 235, 243, 257, 277, 278, 315, 333, 344, 376, 390, 421, 434, 466, 472, 505, 522, 568, 601, 612, 654, 673], "ζ = 1/4*": [55, 63, 104, 115, 146, 154, 163, 188, 202, 233, 246, 258, 282, 286, 315, 327, 351, 361, 400, 418, 439, 471, 488, 506, 535, 578, 598, 612, 656, 677], "ζ = 1/2": [78, 96, 108, 138, 145, 159, 171, 177, 182, 223, 246, 251, 287, 288, 316, 328, 344, 361, 402, 418, 439, 474, 491, 516, 548, 590, 594, 611, 658, 681]}, "(0, 0, ζ)": {"ζ = 0": [0, 0, 0, 121, 148, 161, 171, 195, 212, 235, 243, 257, 277, 278, 315, 333, 344, 376, 390, 421, 434, 466, 472, 505, 522, 568, 601, 612, 654, 673], "ζ = 1/4*": [44, 50, 94, 124, 137, 147, 177, 192, 206, 224, 249, 263, 277, 294, 311, 334, 348, 366, 396, 420, 437, 472, 485, 512, 536, 576, 598, 611, 656, 676], "ζ = 1/2": [74, 87, 104, 118, 123, 171, 175, 188, 202, 215, 249, 260, 280, 297, 312, 337, 351, 364, 398, 408, 446, 476, 491, 529, 556, 584, 586, 616, 660, 677]}}, "density_of_states": {"bin_width_cm-1": 40, "percent_of_modes": [0, 2, 9, 9, 8, 7, 9, 6, 8, 6, 5, 5, 6, 4, 7, 4, 6, 0]}, "mean_frequency_cm-1": 343, "mean_frequency_by_element_cm-1": {"Ag": 140, "Ni": 213, "Te": 242, "O": 437}, "debye_temperature_of_the_mean_frequency_K": 659, "widest_gap_cm-1": 38, "branch_groups": [{"branches": 14, "range_cm-1": [0, 298], "kinetic_energy_percent": {"Ni": 39, "O": 25, "Ag": 21, "Te": 15}}, {"branches": 7, "range_cm-1": [304, 452], "kinetic_energy_percent": {"O": 85}}, {"branches": 7, "range_cm-1": [460, 616], "kinetic_energy_percent": {"O": 94}}, {"branches": 1, "range_cm-1": [654, 660], "kinetic_energy_percent": {"O": 94}}, {"branches": 1, "range_cm-1": [673, 682], "kinetic_energy_percent": {"O": 96}}], "zero_point_energy_meV_per_atom": 63.9, "vibrational_free_energy_meV_per_atom": {"50 K": 64, "100 K": 62, "200 K": 53, "298 K": 37, "600 K": -51, "1000 K": -223}, "vibrational_entropy_J_per_K_mol_atoms": {"50 K": 1.2, "100 K": 4.7, "200 K": 12.7, "298 K": 19.7, "600 K": 34.9, "1000 K": 47.1}, "isochoric_heat_capacity_J_per_K_mol_atoms": {"50 K": 2.8, "100 K": 7.9, "200 K": 15.5, "298 K": 19.4, "600 K": 23.3, "1000 K": 24.3}, "isochoric_specific_heat_at_298_K_J_per_g_K": 0.433, "mean_on_site_force_constant_N_per_m": {"Ag": 158, "Ni": 183, "Te": 620, "O": 203}, "rms_displacement_along_one_axis_at_298_K_Å": {"Ag": 0.076, "Ni": 0.073, "Te": 0.058, "O": 0.08}, "rms_displacement_along_one_axis_at_0_K_Å": {"Ag": 0.036, "Ni": 0.04, "Te": 0.029, "O": 0.055}, "rms_displacement_by_axis_at_298_K_Å": {"Ag": {"a": 0.073, "b": 0.07, "c": 0.075}, "Ni": {"a": 0.069, "b": 0.07, "c": 0.071}, "Te": {"a": 0.056, "b": 0.057, "c": 0.058}, "O": {"a": 0.077, "b": 0.077, "c": 0.08}}}, "structure": {"cell": {"a": 5.133, "b": 5.263, "c": 5.537, "alpha": 63.52, "beta": 89.52, "gamma": 61.17}, "sites": [["Ag", "1a", 0, 0, 0], ["Ni", "1a", 0.2056, 0.5874, 0.6055], ["Ni", "1a", 0.7228, 0.5579, 0.1406], ["Te", "1a", 0.5159, 0.9694, 0.5422], ["O", "1a", 0.1336, 0.0868, 0.3385], ["O", "1a", 0.3249, 0.1036, 0.8081], ["O", "1a", 0.46, 0.4032, 0.359], ["O", "1a", 0.5602, 0.5457, 0.7997], ["O", "1a", 0.7863, 0.7805, 0.3402], ["O", "1a", 0.9066, 0.7612, 0.8135]], "relaxed_in": "r²SCAN+U (U = 2.4 eV on Ni)", "starting_structure": "a calculated one from the Alexandria database"}, "ground_state": {"method": "r²SCAN+U", "program": "dft", "energy_above_hull_meV_per_atom": 44, "magnetic_order": "ferrimagnetic", "kind_of_order_is_decided_in_this_method": false}, "notes_on_the_results": {"notes": ["For the interpolation, each force constant is shared among its pair's periodic images, with weights that fall as the seventh power of their distance, and the shares are then adjusted to meet Born and Huang's conditions of rotational invariance and zero stress. That leaves the modes at the superlattice's own wavevectors as they were calculated.", "With so small a gap the electrons are smeared by 0.15 eV, as a metal's are, which can put some of them across it.", "The band gap in r²SCAN+U is too small for Born charges, so the LO–TO splitting is left out near Γ, and the top of each band of modes may be too low. So may the highest frequency, and any gap between the bands may be too wide or not be real.", "The zone's boundary is listed only where a wave doubles the cell. The softest mode there has 42% of its kinetic energy on Te, 30% on Ni and 25% on O.", "The dispersion's lines are in the reciprocal axes of the conventional cell, and run from Γ up to the wave that doubles the primitive cell. A point with * is interpolated, which is least sure for the lowest branches, and can make a real mode imaginary, or an imaginary one real. Without the LO–TO splitting, its longitudinal modes may be too low at ζ = 0, and any interpolated point is less sure.", "The remaining notes are on the crystal's structure and ground state.", "The crystal's relaxation began in space group R3 with 10 atoms in the primitive cell, and didn't keep that symmetry.", "The crystal has moments on Ag, which has no U, and in our tests on such compounds so narrow a gap in r²SCAN+U was typically a seventh of HSE06's."]}, "run_times": {"this_property": ["r²SCAN+U single point, 280 runs (spin-polarised): from 48 s (20 atoms, 320 k-points) to 9.2 min (40 atoms, 160 k-points) on 16 vCPUs, summing to 19 h.", "phonopy, phonon spectrum and thermal properties from given force constants (10 atoms): 3 s on 4 vCPUs (Intel Xeon).", "phonopy, phonon spectrum and thermal properties from given force constants (10 atoms): 3 s on 1 vCPU (Intel Xeon).", "phonopy, phonon density of states from given force constants (10 atoms): 1 s on 1 vCPU (Intel Xeon).", "phonopy, phonon dispersion from given force constants (10 atoms): 1 s on 1 vCPU (Intel Xeon).", "Together these used 301 vCPU-hours."]}}